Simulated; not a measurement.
{"material": "R-3c Al₂O₃(01-12) on Fm-3m TaC(100)", "what": "A dielectric film's permittivity, and the inverse capacitance of its ideal interface, calculated in r²SCAN+rVV10", "check_against_measurements": "The interface capacitance from this method failed its check against measurements, so it is only an ideal, abrupt interface's and shouldn't be taken for a real device's. On six measured capacitors it did worse than guessing, being about 60 m²/F too low for two of amorphous Al₂O₃, for which sapphire stood in, and from 7 too low to 9 too high for the others. The permittivities were far better than guessing, but also missed the bars that were set beforehand: the static one through a few crystals with soft modes, and the electronic one narrowly.", "cell": {"method": "Both lattices are from r²SCAN+rVV10 in VASP, and the electrode is strained to fit the film. This is the pair's smallest fit, whose faces needn't be those that would grow. The learned potential PET-MAD, with D3's dispersion, relaxed 32 placings and chose the endings and how the two lie. r²SCAN+rVV10 in our DFT code then relaxed the stack to 0.01 eV/Å, within any symmetry that it nearly had, and with the electrode's last 3 Å held where that potential left it. The DFT runs have no spin. It wasn't searched for unstable modes, and nothing tests whether the two would react.", "film": {"bulk_lattice_lengths_A": [4.749, 4.749, 12.952], "atoms": 140, "thickness_between_outer_atoms_A": 23.1, "plane_at_the_interface_before_relaxing": "4 Al and 4 O"}, "electrode": {"bulk_lattice_lengths_A": [4.455, 4.455, 4.455], "atoms": 50, "thickness_between_outer_atoms_A": 9.4, "plane_at_the_interface_before_relaxing": "5 Ta and 5 C", "strain_in_the_plane": "+2.7% and −4.7%"}, "shortest_distance_across": "2.22 Å, from the electrode's C to the film's Al"}, "definitions": "The permittivity is along the film's normal. For a film of thickness t, 1/C per area is t/(ε ε₀) plus this one interface's inverse capacitance, and a capacitor's other interface adds its own. t counts from where the film would begin if all its atoms had the density of its middle, and each Å by which that plane is moved into the film adds 11.29/ε m²/F. A negative value only means that the film acts thinner than t. The added oxide thickness is the same quantity in Å of SiO₂. The electrode's imperfect screening is included. A small part of that, the Fermi level's rise within its bands, was worked out from its levels outside the program. Here t counts from 1.39 Å above the electrode's highest atom. Our DFT code's own output counts t from the input's dielectric_boundary, midway between the two sides, and lacks that small part, so it prints another value.", "with_relaxed_ions": {"method": "r²SCAN+rVV10, on 4×4 k-points with 0.15 eV of Gaussian smearing. A charged sheet over the film draws in 3×10¹² electrons per cm², and the values come from a straight line through the potential's change in the film. The ions relax in its field, at 0 K, with the film free along its normal and in shear but clamped in its plane. Constant forces cancel those that the first relaxation left.", "program": "Our DFT code (PAW, 500 eV)", "known_error": "The permittivity was a median of 4% from measurements at room temperature, on 39 crystals, but four of the five measured above 30 came out 18 to 110% too high. The inverse capacitance failed its check, and in trials on about 40 stacks a thicker film, a tighter relaxation or an electrode's finer k-mesh moved it by up to 0.8 m²/F, but for one that then fell into another structure.", "errors_from_the_lines_bend_and_any_leak_alone": {"permittivity": 0.03, "inverse_capacitance_m2_per_F": 0.05}, "static_permittivity": 9.91, "inverse_interface_capacitance_m2_per_F": -0.5, "added_oxide_thickness_A": -0.2}, "with_frozen_ions": {"method": "r²SCAN+rVV10, on 4×4 k-points with 0.15 eV of Gaussian smearing. A charged sheet over the film draws in 3×10¹² electrons per cm², and the values come from a straight line through the potential's change in the film. The ions are frozen.", "program": "Our DFT code (PAW, 500 eV)", "known_error": "The permittivity was 5% too high on average, against 36 measured crystals. This inverse capacitance wasn't compared with measurements. A k-mesh twice as fine moved it by up to 0.3 m²/F on ten electrodes. VASP repeated it within 0.5 on five of the six stacks that had a value in both codes.", "errors_from_the_lines_bend_and_any_leak_alone": {"permittivity": 0.0005, "inverse_capacitance_m2_per_F": 0.008}, "electronic_permittivity": 3.11, "inverse_interface_capacitance_m2_per_F": 1.2, "added_oxide_thickness_A": 0.4}, "bulk_crystal": {"method": "The dielectric response of the film's bulk crystal in r²SCAN+rVV10, along the film's normal, at 0 K and in a fixed cell", "program": "our DFT code", "known_error": "Against measurements, the electronic value was 5% too high on average (41 crystals). The static one was a median of 5% off (43), but up to 60% too high where a mode is soft, and over three times too high in rutile.", "pressure_at_this_lattice_GPa": 0.8, "static_permittivity": 9.78, "electronic_permittivity": 3.11}, "structure": {"about": "As relaxed above. The first 140 atoms are the film's.", "cell_in_the_plane_A": [[4.749, 5.115], [-4.749, 5.115]], "symbols": "O O Al Al O O Al Al O O O O Al Al O O Al Al O O O O Al Al O O Al Al O O O O Al Al O O Al Al O O O O Al Al O O Al Al O O O O Al Al O O Al Al O O O O Al Al O O Al Al O O O O Al Al O O Al Al O O O O Al Al O O Al Al O O O O Al Al O O Al Al O O O O Al Al O O Al Al O O O O Al Al O O Al Al O O O O Al Al O O Al Al O O O O Al Al O O Al Al O O Ta C Ta C Ta C Ta C Ta C Ta C Ta C Ta C Ta C Ta C Ta C Ta C Ta C Ta C Ta C Ta C Ta C Ta C Ta C Ta C Ta C Ta C Ta C Ta C Ta C", "positions_A": "-1.50 6.76 40.37; -0.65 9.32 40.37; -0.02 5.87 39.96; 2.62 3.32 39.96; 1.56 4.79 39.45; 1.04 2.23 39.45; -2.28 6.23 38.68; 0.13 8.79 38.68; -0.62 5.49 38.23; -1.53 8.05 38.23; 0.84 3.75 36.96; -3.00 6.31 36.96; 2.48 2.99 36.57; 0.11 5.54 36.57; -0.81 6.98 35.85; 3.41 4.43 35.85; 0.11 8.43 35.16; -2.26 5.87 35.16; 1.75 2.54 34.81; -3.90 5.10 34.81; -1.54 5.96 33.45; -0.62 8.51 33.45; 0.11 5.19 33.10; 2.49 2.63 33.10; 1.57 4.07 32.39; 1.03 1.52 32.39; -2.26 5.52 31.68; 0.11 2.96 31.68; 4.13 4.75 31.32; -1.54 7.31 31.32; 0.84 3.04 29.98; -2.99 5.60 29.98; -2.26 7.39 29.62; 0.11 9.95 29.62; -0.81 6.28 28.91; 3.41 3.72 28.91; 0.11 2.60 28.20; -2.26 5.16 28.20; 1.76 1.84 27.85; 0.84 4.39 27.85; -1.54 5.25 26.50; -0.61 7.80 26.50; 0.11 9.59 26.14; -2.26 7.04 26.14; 1.57 3.36 25.43; -3.72 5.92 25.43; 2.49 4.81 24.72; 0.11 2.25 24.73; -0.62 9.15 24.37; -1.53 6.59 24.37; 0.85 2.34 23.02; 1.76 4.90 23.02; -2.25 6.68 22.66; 0.11 9.23 22.67; -0.81 5.57 21.96; -1.33 8.12 21.96; 0.12 1.89 21.29; 2.49 4.44 21.26; -2.98 6.25 20.88; 0.84 3.70 20.88; 3.22 4.45 19.59; -0.59 7.07 19.49; 0.13 8.84 19.13; -2.23 6.32 19.16; 1.58 2.62 18.42; -3.69 5.20 18.41; 2.57 4.13 17.87; 0.01 1.56 17.98; -0.67 8.41 17.33; -1.47 5.75 17.31; 3.25 6.76 40.37; -0.65 4.21 40.37; -0.02 0.76 39.96; -2.13 3.32 39.96; -3.19 4.79 39.45; 1.04 7.35 39.45; 2.47 6.23 38.68; 0.13 3.67 38.68; 4.13 5.49 38.23; -1.53 2.93 38.23; 0.84 8.87 36.96; 1.75 6.31 36.96; -2.27 2.99 36.57; 0.11 0.43 36.57; -0.81 1.87 35.85; -1.34 4.43 35.85; 0.11 3.31 35.16; 2.49 5.87 35.16; 1.75 7.66 34.81; 0.84 5.10 34.81; 3.21 5.96 33.45; -0.62 3.40 33.45; 0.11 0.07 33.10; -2.26 2.63 33.10; -3.18 4.07 32.39; 1.03 6.63 32.39; 2.49 5.52 31.68; 0.11 8.07 31.68; -0.62 4.75 31.32; -1.54 2.19 31.32; 0.84 8.16 29.98; 1.76 5.60 29.98; 2.49 7.39 29.62; 0.11 4.83 29.62; -0.81 1.16 28.91; -1.34 3.72 28.91; 0.11 7.72 28.20; 2.49 5.16 28.20; 1.76 6.95 27.85; -3.91 4.39 27.85; 3.21 5.25 26.50; -0.61 2.69 26.50; 0.11 4.48 26.14; 2.49 7.04 26.14; 1.57 8.48 25.43; 1.03 5.92 25.43; -2.26 4.81 24.72; 0.11 7.36 24.72; -0.61 4.04 24.37; 3.21 6.60 24.37; 0.84 7.45 23.01; -3.00 4.89 23.02; 2.49 6.68 22.67; 0.11 4.13 22.67; 3.94 5.56 21.98; -1.35 3.02 21.98; 0.11 7.01 21.22; -2.27 4.46 21.25; 1.75 6.23 20.86; 0.85 8.78 20.85; -1.54 4.56 19.57; -0.63 1.95 19.67; 0.10 3.79 19.18; 2.46 6.35 19.17; 1.54 7.77 18.33; 1.04 5.19 18.36; -2.19 4.12 17.79; 0.10 6.66 17.54; -0.66 3.22 17.59; 3.26 5.83 17.59; 0.43 1.47 6.23; -3.37 4.54 6.00; -3.37 4.54 8.37; -0.52 8.63 8.29; 0.43 1.46 10.55; -3.37 4.54 10.59; -3.37 4.53 12.86; 0.42 1.49 12.77; 0.42 1.48 14.83; -3.35 4.54 15.23; -1.47 5.56 6.23; -0.52 3.52 6.00; -0.52 3.52 8.37; 2.33 7.61 8.29; -1.47 5.57 10.54; -0.52 3.51 10.56; -0.56 3.59 12.76; -1.47 5.56 12.79; -1.49 5.60 15.05; -0.52 3.50 14.96; -0.52 8.63 6.23; 0.43 6.59 6.00; 0.43 6.59 8.37; -1.47 5.56 8.29; -0.51 8.62 10.54; 0.43 6.58 10.61; 0.39 6.64 12.87; -0.52 8.64 12.80; -0.52 8.65 15.07; 0.47 6.55 15.35; 2.33 7.61 6.23; 3.28 5.56 6.00; 3.28 5.56 8.37; 1.38 4.54 8.29; 2.32 7.62 10.56; 3.28 5.56 10.56; 3.30 5.49 12.77; 2.34 7.58 12.80; 2.35 7.59 14.91; 3.29 5.56 14.97; 1.38 4.54 6.23; -2.42 7.61 6.00; -2.42 7.61 8.37; 0.43 1.47 8.29; 1.38 4.54 10.54; -2.42 7.61 10.58; -2.37 7.57 12.80; 1.38 4.53 12.78; 1.36 4.52 14.87; 2.29 2.53 15.10"}, "run_times": ["structure search with the learned potential PET-MAD and D3 (190 atoms): 453 s on 16 vCPUs (AMD EPYC).", "r²SCAN+rVV10 relaxation of the stack in our DFT code (190 atoms): 361 s on 32 vCPUs (AMD EPYC).", "r²SCAN+rVV10 gating of the stack with frozen ions in our DFT code (190 atoms): 852 s on 16 vCPUs (AMD EPYC).", "r²SCAN+rVV10 gating of the stack with relaxed ions in our DFT code (190 atoms): 5,157 s on 32 vCPUs (AMD EPYC).", "r²SCAN+rVV10 dielectric response of the bulk crystal in our DFT code (10 atoms): 32 s on 16 vCPUs (AMD EPYC)."]}